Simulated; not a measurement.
{"formula": "CeHf7O16", "space_group": "P1", "property": "point defect", "of": {"defect": "O vacancy", "site": ["O", "1a", 0.6726, 0.3887, 0.2016]}, "method": {"name": "r²SCAN supercell at one k-point, searched from several starting structures in PBEsol, corrected for its size, and set against HSE06's band edges", "program": "VASP 6.6.1, with our DFT code for the band edges and the permittivity, and pydefect 0.10.1 for the correction", "known_error": "Seven anion vacancies' levels were 0.6 eV from measured ones on average; formation energies were 0.5 eV off for Schottky and Frenkel pairs, nearly all in halides, and a like calculation of neutral oxygen vacancies was 0.8 eV off."}, "notes": ["The band edges are HSE06's, by our DFT code, 3.7 eV apart. Aligned by the mean electrostatic potential, HSE06's valence-band top lies 0.68 eV below r²SCAN's, and its conduction-band bottom 0.89 eV above r²SCAN's, whose gap is 2.09 eV with the supercell's settings. These values leave out spin–orbit coupling, which narrows the ground state's gap by 0.11 eV. Unless it is said below, a deep level stays put while those edges move, so its depth changes by that edge's shift.", "An element's sites are numbered in the order in which the structure lists them.", "The remaining notes are on the crystal's structure and ground state.", "The gap in r²SCAN is typically 20 to 30% too narrow, by our tests.", "With spin–orbit coupling a gap in r²SCAN is usually too narrow, so it needn't be nearer the real one than the gap without."], "caution": "Some of these results are doubtful; see the notes after them.", "values": {"stable_charges": null, "transition_levels": null, "formation_energy_with_fermi_level_at_valence_band_top_eV": null, "formation_energy_with_fermi_level_in_mid_gap_eV": null}, "structure": {"cell": {"a": 7.175, "b": 7.263, "c": 7.323, "alpha": 60.39, "beta": 60.82, "gamma": 89.68}, "sites": [["Ce", "1a", 0.0023, 0.0022, -0.0019], ["Hf", "1a", 0.0262, 0.5426, 0.9484], ["Hf", "1a", 0.0468, 0.026, 0.4463], ["Hf", "1a", 0.4942, 0.0048, 0.5104], ["Hf", "1a", 0.5095, 0.4938, 0.0093], ["Hf", "1a", 0.522, 0.0413, 0.9453], ["Hf", "1a", 0.5367, 0.5188, 0.4494], ["Hf", "1a", 0.9918, 0.5157, 0.5098], ["O", "1a", 0.0025, 0.3403, 0.8346], ["O", "1a", 0.1247, 0.8931, 0.7357], ["O", "1a", 0.1734, 0.8742, 0.2228], ["O", "1a", 0.1776, 0.3576, 0.1166], ["O", "1a", 0.3072, 0.4824, 0.3537], ["O", "1a", 0.3712, 0.6757, 0.6178], ["O", "1a", 0.4018, 0.1703, 0.697], ["O", "1a", 0.4065, 0.116, 0.2439], ["O", "1a", 0.4896, 0.8112, 0.8515], ["O", "1a", 0.6162, 0.3974, 0.7494], ["O", "1a", 0.6561, 0.8439, 0.1289], ["O", "1a", 0.6726, 0.3887, 0.2016], ["O", "1a", 0.8153, 0.0088, 0.3499], ["O", "1a", 0.8731, 0.1701, 0.6353], ["O", "1a", 0.8761, 0.6771, 0.7083], ["O", "1a", 0.8963, 0.6036, 0.2544]], "relaxed_in": "r²SCAN", "starting_structure": "an ordered model of a disordered alloy, made by putting other elements into a structure from the Materials Project or the Crystallography Open Database and relaxing it with the learned potential PET-OMat"}, "ground_state": {"method": "r²SCAN", "program": "our DFT code", "energy_above_hull_meV_per_atom": 44, "magnetic_order": "none"}, "notes_on_the_results": {"notes": ["Charges from +2 to 0 were calculated, in a supercell of 96 atoms whose images lie 10.2 Å apart. There, at one mean-value k-point, away from Γ, VASP relaxed 15 defect structures with PBEsol, and then, with r²SCAN, the best at each charge that the defect held. A relaxation stops, often at its first step in the second functional, once it is predicted to gain under 4 meV more in the first or 8 meV in the second, and that gain is counted. One that runs out of steps may have up to 50 meV left. The size correction (after Kumagai and Oba) uses a static permittivity of 21 to 27 by axis. Each of three sites of O had its own search through the charges. The numbers here are for the site O12, on which the defect costs least in PBEsol at a charge of +2. Of the 16 sites that O has, only three were calculated.", "The defect's levels aren't settled, since at a charge of +1 and 0 a run didn't finish or didn't settle.", "The study goes on without counting those runs of the defect, so none of the numbers below is settled. That leaves no calculated state at a charge of 0, though one there may be stable. It may lie far lower, so any formation energy below may be far too high, and any charge beyond those that were calculated is a guess. As the Fermi level rises through the gap, the defect's charge goes from +2 to +1, then 0. (+2/+1) lies 2.66 eV above the valence-band top and 1.00 eV below the conduction-band bottom: its electron traps itself on a single Ce (one with 8 O neighbours). That comes from the closed shell's own orbital, counted from the band edge, which avoids the self-interaction that spreads such a carrier. This level moves with that edge, so HSE06's shift is no part of its depth. (+1/0) isn't settled: at a charge of 0, a state that holds its electron may be missing. It isn't known whether the defect can turn negative.", "At a charge of +2, its 4 nearest Hf (at first 2.11 to 2.35 Å away) move by 0.1 to 0.5 Å outwards, and its 3 nearest O (at first 2.53 to 2.55 Å away) move about 0.2 Å inwards. At a charge of +1 the defect has the trapped electron. 97% of its orbital is on one Ce. The Ce's 8 bonds to O, of 2.20 to 2.77 Å, lengthen by between 0.04 and 0.08 Å.", "Formation energy, not settled: −0.89 eV with the Fermi level in mid-gap (−4.55 eV at the valence-band top and 1.67 eV or less at the conduction-band bottom), under the conditions of growth that favour the defect most, with a chemical potential, counted from the element at 0 K, of −3.13 eV for O, in equilibrium with solid HfO₂ from the Materials Project and solid Ce₂Hf₂O₇ (structure by analogy). Under the conditions that favour it least, it costs 2.03 eV more. Where the energy is below zero, the defect would form until it had moved the Fermi level. These energies put the crystal 44 meV per atom above its competing phases of other formulas, so it is taken as level with them, which narrows the chemical potentials' range or fixes them.", "At a charge of +1 the defect can capture a hole from the valence-band top, which frees 2.66 eV. Its luminescence isn't settled, since its levels aren't, so these numbers are only for information. The atoms then move, by 1.3 amu^½ Å in mass-weighted distance, and give 0.62 eV to phonons, so the emission peaks at 2.04 eV. Of that relaxation, 0.28 eV is the correction for the cell's size, mostly for the ions' polarisation beyond it. The motion and its forces are only those within the cell. By the forces that set off that motion, the phonons' mean energy is 68 meV, and so the Huang–Rhys factor is 9.0. That makes the band 0.48 eV wide at half its height in the cold, and 0.52 eV at 300 K. The two states' parabolas cross 1.7 eV up, which is the classical barrier to capture without light. Any error in HSE06's gap passes into these energies.", "At a charge of +1 and 0 at least one starting structure didn't settle, or rearranged the whole cell, and is left out. Much of the conduction-band bottom lies on Ce, whose 4f levels r²SCAN misplaces, so the defect's levels are less sure than usual.", "The levels on the other sites are only for information, and are from r²SCAN's energies, counted from HSE06's valence-band top. On O3 it costs 0.61 eV more in mid-gap, and has (+2/+1) at 2.44 eV; (+1/0) not settled, though that isn't settled. On O13 it costs 1.01 eV more in mid-gap, and has (+2/+1) at 2.54 eV; (+1/0) not settled, though that isn't settled. On O3 and O13 the levels aren't settled, since at a charge of +1 and 0 a run didn't finish or didn't settle. So a lower state on another site may have been missed.", "The remaining notes are on the crystal's structure and ground state.", "The ground state's band edges weren't searched for again with spin–orbit coupling, so its gap with that may be too wide."]}, "run_times": {"this_property": ["Our DFT code, r²SCAN single point (24 atoms, 36 k-points): 49 s on 4 vCPUs (Intel Xeon 6975P-C).", "Our DFT code, HSE06 single point with band energies (24 atoms, 36 k-points, bands at 6 k-points): 3.8 min on 16 vCPUs (AMD EPYC).", "Our DFT code, r²SCAN single point with band energies (24 atoms, 4×4×4 k-mesh, bands at 4 k-points): 56 s on 4 vCPUs (AMD EPYC 9R45).", "Our DFT code, r²SCAN DFPT Γ-point phonons, permittivity and Born charges with their ground state (24 atoms, 60 k-points, 96-point k-mesh for the field's response in a reduced basis): 1.9 h on 16 vCPUs (AMD EPYC).", "pydefect, finite-size charge corrections, 23 runs: 2 to 5 s each on 4 vCPUs (AMD EPYC), summing to 71 s.", "Its runs, timed or not, include those on the perfect crystal, and any on an element, but not those behind its hull of competing phases."]}}